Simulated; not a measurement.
{"formula": "LaP3O9", "space_group": "C222_1", "property": "surface energy and band edges", "of": {"face": "(1 1 0)", "termination": "LaO, with 2 O at 0.30 Å beneath it as cut"}, "method": {"name": "r²SCAN on a slab, with HSE06 for the band edges that are marked so", "program": "dft", "known_error": "In our tests on ten faces, ionisation energies were on average 0.4 eV off in HSE06 and 0.8 in r²SCAN, and up to 1.1 and 1.7 too low (MgO), and seven faces' affinities 0.3 and 0.4 eV off on average, and up to 0.9 and 1.2; the surface energy is untested."}, "notes": ["The band edges are the crystal's own, and leave out the face's states in the gap.", "The cut breaks 11.3 La–O (2.43 to 2.76 Å) bonds per nm², for the two new faces together.", "The slab is bare and stoichiometric. A learned potential (PET-OMat) chose its cut and starting positions, from which r²SCAN relaxed it, with its middle held. A reconstruction may have been missed.", "The remaining notes are on the crystal's structure and ground state.", "The gap in r²SCAN is typically 20 to 30% too narrow, by our tests."], "caution": "The crystal's structure or ground state is in some doubt; see the notes after the results.", "values": {"surface_energy_J_per_m2": 0.57, "ionisation_energy_eV": 6.9, "electron_affinity_eV": 1.35, "ionisation_energy_hse06_eV": 7.72, "electron_affinity_hse06_eV": 0.21, "gap_at_face_eV": 4.44, "filled_surface_states_above_valence_top_eV": 0.54, "empty_surface_states_below_conduction_bottom_eV": 0.57, "tensile_surface_stress_averaged_over_directions_N_per_m": 0.5, "outer_atoms_move_out_from_slab_middle_A": {"O": -0.01, "La": -0.3}}, "structure": {"cell": {"a": 8.678, "b": 11.314, "c": 7.424}, "sites": [["La", "4a", 0.1267, 0, 0], ["P", "4a", 0.7475, 0, 0], ["P", "8c", 0.0075, 0.3262, 0.451], ["O", "4b", 0, 0.3768, 0.25], ["O", "8c", 0.0231, 0.1976, 0.0438], ["O", "8c", 0.1384, 0.3916, 0.96], ["O", "8c", 0.15, 0.3725, 0.5356], ["O", "8c", 0.1563, 0.0194, 0.6658]], "relaxed_in": "r²SCAN", "starting_structure": "a measured one from the Crystallography Open Database", "slab": {"atoms": 78, "thickness_A": 20.7, "surface_cell": {"a": 7.13, "b": 7.42, "gamma": 90.0}}}, "ground_state": {"method": "r²SCAN", "program": "dft", "energy_above_hull_meV_per_atom": 0, "magnetic_order": "none"}, "notes_on_the_results": {"notes": ["The remaining notes are on the crystal's structure and ground state.", "Learned potentials relaxed some other structures of this formula and put them higher, and DFT didn't calculate them, so one may still be lower."]}, "run_times": {"this_property": ["The learned potential PET-OMat, first guess at the structure, which DFT may not use (26 atoms): 12 s on 4 vCPUs (AMD EPYC).", "The learned potential PET-OMat, screening and relaxations of candidate slabs, 4 runs: from 5.2 min (at most 128 atoms, 1 face) to 19 min (at most 128 atoms, 12 faces) on 16 vCPUs, summing to 40 min.", "r²SCAN relaxation in a fixed cell, 6 runs (cell with vacuum): from 31 s (52 atoms, 9 k-points, 7 steps) to 7.0 min (156 atoms, 6 k-points, 20 steps) on 16 vCPUs (AMD EPYC), summing to 12 min.", "r²SCAN single point, 11 runs: from 14 s (52 atoms, 24 k-points) to 9.2 min (156 atoms, 32 k-points, cell with vacuum) on 16 vCPUs (AMD EPYC), summing to 19 min.", "r²SCAN single point, 5 runs: from 20 s (26 atoms, 36 k-points) to 40 s (52 atoms, 4 k-points, cell with vacuum) on 4 vCPUs (AMD EPYC), summing to 2.3 min.", "r²SCAN single point with band energies, 3 runs (cell with vacuum): from 41 s (78 atoms, 9 k-points, bands at 16 k-points) to 5.0 min (156 atoms, 6 k-points, bands at 17 k-points) on 16 vCPUs (AMD EPYC), summing to 6.7 min.", "r²SCAN single point with band energies (26 atoms, 3×3×3 k-mesh, bands at 1 k-point): 17 s on 4 vCPUs (AMD EPYC).", "HSE06 single point with band energies (26 atoms, 3×3×3 k-mesh, bands at 1 k-point): 36 s on 16 vCPUs (AMD EPYC).", "HSE06 single point, 2 runs (52 atoms, 4 k-points, cell with vacuum): 6.5 to 9.5 min each on 16 vCPUs (AMD EPYC).", "Together these used 25 vCPU-hours.", "These runs were for 4 cuts of its faces together."]}}